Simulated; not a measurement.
{"formula": "Ba6Bi2IBr3", "space_group": "C2/m", "property": "plasma frequency and Fermi velocity", "method": {"name": "r²SCAN+rVV10", "program": "The DFT code and BoltzTraP2 26.3.1", "known_error": "In our tests on 28 metals, its plasma frequencies missed the measured ones by 13% in the median and were mostly too high, most of all in the magnets Fe and FeSn, at 1.7 and 2.6 times the measured."}, "notes": ["BoltzTraP2 interpolated the bands from 861 irreducible k-points. The sums over the Fermi surface are at 300 K, without spin–orbit coupling. The plasma frequency is Drude's, unscreened. All electrons are taken to have one mean free path λ, which isn't calculated. Correlations that make electrons heavier are left out."], "values": {"plasma_frequency_eV": 2.53, "rms_fermi_velocity_1e5_m_per_s": 5.06, "resistivity_times_mean_free_path_1e-16_ohm_m2": 40.9, "lowest_plasma_frequency_eV": 2.18, "highest_plasma_frequency_eV": 2.84, "resistivity_times_mean_free_path_along_best_axis_1e-16_ohm_m2": 33.7, "resistivity_times_mean_free_path_along_worst_axis_1e-16_ohm_m2": 49.8}, "structure": {"cell": {"a": 20.913, "b": 4.977, "c": 9.495, "beta": 100.38}, "sites": [["Ba", "4i", 0.1682, 0, 0.5781], ["Ba", "4i", 0.1702, 0, 0.0843], ["Ba", "4i", 0.5007, 0, 0.7396], ["Bi", "4i", 0.3367, 0, 0.6751], ["I", "2a", 0, 0, 0], ["Br", "2c", 0, 0, 0.5], ["Br", "4i", 0.3343, 0, 0.1676]], "relaxed_in": "r²SCAN+rVV10", "starting_structure": "a calculated one from the Alexandria database"}, "ground_state": {"method": "r²SCAN+rVV10", "program": "dft", "energy_above_hull_meV_per_atom": 46, "magnetic_order": "none"}, "notes_on_the_results": {"notes": ["The plasma frequency is 2.84 eV along c, 2.54 normal to the bc plane and 2.18 along b, with a root mean square of 2.53. On their own k-mesh, these sums have 0.39 states per eV and atom at the Fermi level.", "The resistivity times λ is 33.7 × 10⁻¹⁶ Ω m² at 5° from the normal to the ab plane, 42.3 at 5° from a and 49.8 along b, with a harmonic mean of 40.9."]}, "run_times": {"this_property": ["r²SCAN+rVV10 single point with band energies, 7 runs (12 atoms, 120 k-points): from 26 s (bands at 50 k-points) to 66 s (bands at 320 k-points) on 16 vCPUs (Intel Xeon), summing to 5.3 min.", "BoltzTraP2, band interpolation and Boltzmann transport, 4 runs (12 atoms, 4 bands): from 3 s (50 irreducible k-points) to 6 s (861 irreducible k-points) on 4 vCPUs (AMD EPYC), summing to 16 s.", "Together these used 87 vCPU-minutes."]}}